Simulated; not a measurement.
{"formula": "LaY4Sb5", "space_group": "Immm", "property": "Bader charges", "method": {"name": "r²SCAN+rVV10, with Bader's analysis of the density", "program": "our DFT code", "known_error": "In our tests on over 100 crystals, our DFT code's and VASP's mean charges of an element differed by 0.01 e in the median, and by about 0.3 e at most, in perchlorates, where our DFT code's match a calculation with all the electrons."}, "notes": ["Sites are numbered by element in the order of the structure's list, and are given only where an element's atoms differ by 0.05 e or more.", "A Bader charge is not an oxidation state: in a salt it's usually smaller, and in an alloy it also counts how the atoms share the space.", "Our own script averages the atoms' charges, and gives any maximum of the density on a bond between two like atoms of a non-metal or metalloid to those atoms.", "Electrons between the atoms, as in an electride, count as an atom's unless the density has a maximum there.", "The values leave out spin–orbit coupling."], "values": {"mean_charges_e": {"La": 1.56, "Y": 1.75, "Sb": -1.71}, "charges_of_unlike_sites_e": {"Sb1": -1.69, "Sb2": -1.68, "Sb3": -1.75}, "mean_basin_volumes_Å3": {"La": 23.2, "Y": 17.1, "Sb": 42.9}}, "structure": {"cell": {"a": 4.42, "b": 6.263, "c": 22.107}, "sites": [["La", "2a", 0, 0, 0], ["Y", "4i", 0, 0, 0.2026], ["Y", "4i", 0, 0, 0.3993], ["Sb", "2d", 0.5, 0, 0.5], ["Sb", "4j", 0.5, 0, 0.1051], ["Sb", "4j", 0.5, 0, 0.3007]], "relaxed_in": "r²SCAN+rVV10", "starting_structure": "a calculated one from the Alexandria database"}, "ground_state": {"method": "r²SCAN+rVV10", "program": "our DFT code", "energy_above_hull_meV_per_atom": 13, "magnetic_order": "none"}, "run_times": {"this_property": ["Our DFT code, r²SCAN+rVV10 single point with Bader charges (10 atoms, 336 k-points): 16 s on 16 vCPUs (AMD EPYC)."]}}